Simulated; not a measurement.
{"formula": "Pd5AgS", "space_group": "P4/mmm", "property": "plasma frequency and Fermi velocity", "method": {"name": "r²SCAN", "program": "The DFT code and BoltzTraP2 26.3.1", "known_error": "In our tests on 28 metals, its plasma frequencies missed the measured ones by 13% in the median and were mostly too high, most of all in the magnets Fe and FeSn, at 1.7 and 2.6 times the measured."}, "notes": ["BoltzTraP2 interpolated the bands from 450 irreducible k-points. The sums over the Fermi surface are at 300 K, without spin–orbit coupling. The plasma frequency is Drude's, unscreened. All electrons are taken to have one mean free path λ, which isn't calculated. Correlations that make electrons heavier are left out."], "values": {"plasma_frequency_eV": 4.16, "rms_fermi_velocity_1e5_m_per_s": 4.96, "resistivity_times_mean_free_path_1e-16_ohm_m2": 14.9, "lowest_plasma_frequency_eV": 3.83, "highest_plasma_frequency_eV": 4.77, "resistivity_times_mean_free_path_along_best_axis_1e-16_ohm_m2": 10.9, "resistivity_times_mean_free_path_along_worst_axis_1e-16_ohm_m2": 18.3}, "structure": {"cell": {"a": 3.948, "c": 6.955}, "sites": [["Pd", "1a", 0, 0, 0], ["Pd", "4i", 0, 0.5, 0.2942], ["Ag", "1c", 0.5, 0.5, 0], ["S", "1b", 0, 0, 0.5]], "relaxed_in": "r²SCAN", "starting_structure": "a calculated one from the Alexandria database"}, "ground_state": {"method": "r²SCAN", "program": "dft", "energy_above_hull_meV_per_atom": 35, "magnetic_order": "none"}, "notes_on_the_results": {"notes": ["The plasma frequency is 3.83 eV in the ab plane and 4.77 along c, with a root mean square of 4.16. On their own k-mesh, these sums have 0.42 states per eV and atom at the Fermi level.", "The resistivity times λ is 18.3 × 10⁻¹⁶ Ω m² in the ab plane and 10.9 along c, with a harmonic mean of 14.9."]}, "run_times": {"this_property": ["r²SCAN single point with band energies, 2 runs (7 atoms, 392 k-points): 14 s (bands at 75 k-points) and 14 s (bands at 192 k-points) on 4 vCPUs (AMD EPYC).", "r²SCAN single point with band energies, 3 runs (7 atoms, 392 k-points): from 7 s (bands at 450 k-points) to 11 s (bands at 320 k-points) on 16 vCPUs (AMD EPYC), summing to 28 s.", "BoltzTraP2, band interpolation and Boltzmann transport, 3 runs (7 atoms, 6 bands): from 4 s (75 irreducible k-points) to 5 s (450 irreducible k-points) on 4 vCPUs (AMD EPYC), summing to 14 s.", "Together these used 10 vCPU-minutes."]}}